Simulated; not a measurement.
{"formula": "Mg6InGa2", "space_group": "Immm", "property": "relaxed structure and formation energy", "method": {"name": "r²SCAN", "program": "dft", "known_error": "On alloys and other crystals with few anions or none in our tests, it missed measured formation enthalpies by 0.05 eV per atom and volumes by 1.5% on average. Its competing phases and elements may have used any of our builds. Put on one zero, their energies agreed within 0.13 meV per atom in nine of ten, but about one magnetic run in fifty ended in another state."}, "notes": ["A learned potential took the relaxation's first steps, and DFT finished it. No distortion of lower symmetry was looked for, except any that an order of spins or orbitals brings, so the crystal may be unstable against one.", "The hull is built from a list of measured and predicted phases of these elements, in the same method. Most of those were relaxed by a learned potential and then loosely by DFT, which in a few left the potential's cell as it was.", "The states at the Fermi level are averaged over about 0.1 eV.", "A label such as Mg1 counts that element's sites, in the structure's order.", "The formation energy is relative to hcp Mg, tetragonal In and α-Ga.", "Our list of phases has no other structure of this formula, so none was compared."], "structure": {"cell": {"a": 8.805, "b": 8.781, "c": 9.953}, "sites": [["Mg", "8l", 0, 0.2074, 0.2494], ["Mg", "8m", 0.2906, 0, 0.3253], ["Mg", "8n", 0.2849, 0.1951, 0], ["In", "2a", 0, 0, 0], ["In", "2c", 0.5, 0.5, 0], ["Ga", "4g", 0, 0.346, 0], ["Ga", "4j", 0.5, 0, 0.1257]], "relaxed_in": "r²SCAN", "before_relaxation": {"source": "a calculated one from the Alexandria database", "space_group": "Immm", "cell": {"a": 8.783, "b": 8.984, "c": 10.018}, "sites": [["Mg", "8l", 0, 0.2086, 0.2485], ["Mg", "8m", 0.2862, 0, 0.3259], ["Mg", "8n", 0.2848, 0.1968, 0], ["In", "2a", 0, 0, 0], ["In", "2c", 0.5, 0.5, 0], ["Ga", "4g", 0, 0.3475, 0], ["Ga", "4j", 0.5, 0, 0.1283]]}}, "values": {"formation_energy_eV_per_atom": -0.109, "energy_above_hull_meV_per_atom": 40, "cohesive_energy_eV_per_atom": 2.15, "band_gap_eV": 0.0, "states_at_fermi_level_per_eV_per_atom": 0.35, "unenhanced_sommerfeld_coefficient_mJ_per_K2_per_mol_of_atoms": 0.84, "density_g_per_cm3": 3.45, "volume_Å3_per_atom": 21.37, "magnetic_order": "none", "dimensions_of_bonding": 3, "is_polar": false, "nearest_neighbours_Å": {"Ga–Ga": 2.5, "Mg–Ga": 2.71, "Mg–In": 3.04}, "neighbours": {"Mg1": "2 Ga at 2.76 and 2.85 Å, 2 In at 3.08 and 3.09 Å and 8 Mg (2 at 3.23, 4 at 3.25 and 2 at 3.53 Å)", "Mg2": "3 Ga (1 at 2.71 and 2 at 2.87 Å), 1 In at 3.09 Å and 10 Mg at 3.23 to 3.69 Å", "Mg3": "3 Ga at 2.84 Å, 2 In at 3.04 and 3.28 Å and 9 Mg at 3.25 to 3.66 Å", "In1": "8 Mg (4 at 3.04 and 4 at 3.08 Å) and 2 Ga at 3.04 Å", "In2": "12 Mg (8 at 3.09 and 4 at 3.28 Å) [icosahedron]", "Ga1": "1 Ga at 2.70 Å, 8 Mg (2 at 2.76, 2 at 2.84 and 4 at 2.87 Å) and 1 In at 3.04 Å", "Ga2": "1 Ga at 2.50 Å and 8 Mg (2 at 2.71, 4 at 2.84 and 2 at 2.85 Å)"}, "lowest_mixture_of_other_formulas": [{"formula": "Mg2Ga", "space_group": "P-62c", "share_of_atoms": 0.5, "formation_energy_eV_per_atom": -0.154, "structure_is_from": "the Materials Project"}, {"formula": "Mg6In2Ga", "space_group": "P-62m", "share_of_atoms": 0.5, "formation_energy_eV_per_atom": -0.145, "structure_is_from": "Alexandria"}], "energy_above_that_mixture_meV_per_atom": 40}, "notes_on_the_results": {"notes": ["No moments survive from a start with parallel spins."]}, "run_times": {"relaxation_and_ground_state": ["The learned potential PET-MAD, first guess at the structure, which DFT may not use (18 atoms): 12 s on 4 vCPUs (Intel Xeon).", "r²SCAN single point, 2 runs (18 atoms): 23 s (3×3×3 k-mesh, spin-polarised) and 31 s (96 k-points, light settings) on 4 vCPUs.", "r²SCAN single point, 2 runs (18 atoms): 10 s (96 k-points, spin-polarised, light settings) and 12 s (256 k-points) on 16 vCPUs (AMD EPYC).", "r²SCAN relaxation, 2 runs (18 atoms): 14 s (108 k-points, 10 steps) and 17 s (256 k-points, 4 steps) on 16 vCPUs.", "r²SCAN single point with band energies (18 atoms, 5×5×5 k-mesh, bands at 102 k-points): 12 s on 16 vCPUs (AMD EPYC).", "Together these used 22 vCPU-minutes."]}}